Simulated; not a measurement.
{"formula": "Li2CoGaF8", "space_group": "Cmmm", "property": "altermagnetism and spin splitting", "method": {"name": "r²SCAN+U (U = 2.3 eV on Co)", "program": "dft", "known_error": "Its classing of a given order agreed with a second analysis for all 137 antiferromagnets in our tests, so it is as sure as the calculated order and structure."}, "notes": ["In the calculated order, spins are opposed in half of the Co–Co pairs at 4.56 Å and in all at 6.03 Å. The real crystal's pattern can be another.", "The remaining notes are on the crystal's structure and ground state.", "In our tests on five chlorides and bromides, the gap in r²SCAN with a U was up to 1.5 eV too narrow. We have tested no fluoride, whose gap may be several eV too narrow.", "r²SCAN+U can choose the wrong magnetic order, or give one to a crystal that really has none."], "structure": {"cell": {"a": 6.301, "b": 6.601, "c": 6.027}, "sites": [["Li", "4k", 0, 0, 0.2582], ["Co", "2b", 0.5, 0, 0], ["Ga", "2c", 0.5, 0, 0.5], ["F", "4g", 0.2108, 0, 0], ["F", "4h", 0.2086, 0, 0.5], ["F", "8n", 0, 0.3096, 0.2552]], "relaxed_in": "r²SCAN+U (U = 2.3 eV on Co)", "starting_structure": "a calculated one from the Alexandria database"}, "values": {"is_altermagnet": false, "largest_spin_moment_within_a_sphere_μB": 3.09}, "ground_state": {"method": "r²SCAN+U", "program": "dft", "energy_above_hull_meV_per_atom": 1, "magnetic_order": "antiferromagnetic"}, "notes_on_the_results": {"notes": ["It isn't an altermagnet, since a translation takes one spin's atoms to the other's, which makes the two spins' bands the same at every k-point. None of the orders that were searched is one."]}}